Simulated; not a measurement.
{"material": "amorphous Hf₀.₇Al₀.₃O₁.₃₅N₀.₃₄ on InP", "family": "amorphous insulators on silicon, germanium and other cubic channels", "design": {"channel": "InP", "host": "Hf", "guest": "Al", "share": 0.3, "nitrogen": 0.2}, "what": "one periodic stack of amorphous Hf₀.₇Al₀.₃O₁.₃₅N₀.₃₄ and InP(001), with two interfaces", "formula": "Al17Hf39In48N21O84P40", "method": "A stack is periodic, with two abrupt interfaces on InP(001), and has no native oxide, interlayer, hydrogen or fixed charge. Both of the channel's faces end in In. The insulator has just enough extra anions to take the electrons of the faces' cut bonds. The insulator was melted and quenched between the faces by the learned potential PET-MAD, with every mass set to 25 u, under restraints that keep the channel whole, its back bonds free of anions, the anions apart and the film unpolarised. Then r²SCAN relaxed it for up to about eight steps at one k-point, with the channel's inner planes held, and lined up the two sides by the potentials at their atoms. The insulator's edges are medians over 6 cells of the glass alone, which PET-MAD quenched and r²SCAN relaxed. They are from PBE0 with 1/ε∞ of exact exchange, in one snapshot of PET-MAD's zero-point and 300 K vibrations. The channel's edges are HSE06's at r²SCAN's lattice, with the valence edge raised as spin–orbit coupling raises r²SCAN's. The code is our DFT code, but for the channel's lattice and spin–orbit shift and the glass's ε∞, which are VASP's.", "check_against_measurements": {"summary": "This method failed its check, against internal photoemission from one group on 12 channels and photoemission from seven groups on silicon. Between channels, a change in the insulator's conduction edge over the channel's valence edge was 0.68 eV off (root mean square), where 0.5 was allowed and predicting no change gives 0.70. A change of insulator was 0.69 eV off for electrons, against 0.64, and 0.87 for holes, against 0.92. Without silica, both were about twice as far off as predicting no change. Against internal photoemission, the conduction edges of insulators other than silica lay 0.5 eV too low on silicon, on average, and 0.5 eV too high on germanium. Barriers for holes were 0.7 eV too high on average, and Al₂O₃'s and HfO₂'s on silicon 0.9 to 2.3 eV too high. Nine of the alloy channels weren't compared, SiGe among them. The channel's gap, which the barrier for electrons subtracts, is unchecked, as are the density, the permittivity and the bonds.", "properties": {}}, "caveats": ["The potential feels no long-range field, and it sets where the ions near the interface end up, and so the interface's dipole. Melting eight pairs again in r²SCAN moved their mean barriers by up to 0.7 eV, and the standard errors leave that out.", "A stack has a gap if r²SCAN gives it over 0.3 eV at its one k-point. The others are averaged in, and the mean is unsound if they are the majority.", "By our own rule, a cell is partly crystallised if its cations' strongest Bragg peak is over half a perfect crystal's. Glassy ones have 0.15 to 0.4 of it, and some lie between.", "The hybrid's gaps of these glasses can miss those of real films by about 2 eV either way. Silica's is 9.9 eV against a measured 8.9 (Afanas'ev and Stesmans, 2000)."], "this_stack": {"electron_barrier_ev": 2.008, "hole_barrier_ev": 1.565, "r2scan_gap_at_one_k_point_ev": 1.697}, "mean_of_all_stacks": {"electron_barrier_ev": 2.353, "hole_barrier_ev": 1.218, "percent_with_a_gap": 90.0}, "partly_crystallised": false, "strongest_bragg_peak_of_the_cations": 0.162, "mean_atom_of_the_channel_faces": {"bonds_to_insulator_anions": 2.125, "bonds_to_insulator_cations": 0.25, "bonds_along_the_face": 0.0, "share_with_under_four_bonds": 0.0}, "largest_force_left_ev_angstrom": 0.077, "quench_ps": 13.8, "structure_from_learned_potential": {"lattice_angstrom": [[11.81, 0.0, 0.0], [0.0, 11.81, 0.0], [0.0, 0.0, 32.004]], "sites_fractional": [["In", 0.989, 0.9737, 0.4549], ["In", 0.2603, 0.2559, 0.4644], ["In", 0.9775, 0.4986, 0.473], ["In", 0.2669, 0.7219, 0.4824], ["In", 0.4606, 0.982, 0.4451], ["In", 0.7557, 0.265, 0.4639], ["In", 0.4924, 0.4608, 0.4538], ["In", 0.7414, 0.7994, 0.4672], ["P", 0.1116, 0.373, 0.4236], ["P", 0.3557, 0.1331, 0.4081], ["P", 0.129, 0.8505, 0.4175], ["P", 0.3692, 0.6153, 0.4191], ["P", 0.6319, 0.3635, 0.4082], ["P", 0.8755, 0.13, 0.4188], ["P", 0.6146, 0.8737, 0.4099], ["P", 0.8613, 0.6349, 0.4243], ["In", 0.0002, 0.2511, 0.3704], ["In", 0.2347, 0.9866, 0.3685], ["In", 0.993, 0.743, 0.3713], ["In", 0.2417, 0.4954, 0.3717], ["In", 0.4976, 0.2462, 0.3656], ["In", 0.7505, 0.0043, 0.3691], ["In", 0.4894, 0.7373, 0.3684], ["In", 0.7542, 0.5072, 0.3705], ["P", 0.125, 0.125, 0.3229], ["P", 0.375, 0.375, 0.3229], ["P", 0.125, 0.625, 0.3229], ["P", 0.375, 0.875, 0.3229], ["P", 0.625, 0.125, 0.3229], ["P", 0.875, 0.375, 0.3229], ["P", 0.625, 0.625, 0.3229], ["P", 0.875, 0.875, 0.3229], ["In", 0.0, 0.0, 0.2768], ["In", 0.25, 0.25, 0.2768], ["In", 0.0, 0.5, 0.2768], ["In", 0.25, 0.75, 0.2768], ["In", 0.5, 0.0, 0.2768], ["In", 0.75, 0.25, 0.2768], ["In", 0.5, 0.5, 0.2768], ["In", 0.75, 0.75, 0.2768], ["P", 0.125, 0.375, 0.2306], ["P", 0.375, 0.125, 0.2306], ["P", 0.125, 0.875, 0.2306], ["P", 0.375, 0.625, 0.2306], ["P", 0.625, 0.375, 0.2306], ["P", 0.875, 0.125, 0.2306], ["P", 0.625, 0.875, 0.2306], ["P", 0.875, 0.625, 0.2306], ["In", 0.0, 0.25, 0.1845], ["In", 0.25, 0.0, 0.1845], ["In", 0.0, 0.75, 0.1845], ["In", 0.25, 0.5, 0.1845], ["In", 0.5, 0.25, 0.1845], ["In", 0.75, 0.0, 0.1845], ["In", 0.5, 0.75, 0.1845], ["In", 0.75, 0.5, 0.1845], ["P", 0.125, 0.125, 0.1384], ["P", 0.375, 0.375, 0.1384], ["P", 0.125, 0.625, 0.1384], ["P", 0.375, 0.875, 0.1384], ["P", 0.625, 0.125, 0.1384], ["P", 0.875, 0.375, 0.1384], ["P", 0.625, 0.625, 0.1384], ["P", 0.875, 0.875, 0.1384], ["In", 0.0041, 0.0031, 0.0912], ["In", 0.247, 0.2558, 0.0901], ["In", 0.0066, 0.4955, 0.091], ["In", 0.2514, 0.7496, 0.0929], ["In", 0.5008, 0.0043, 0.0935], ["In", 0.7528, 0.2505, 0.0899], ["In", 0.5062, 0.4987, 0.0898], ["In", 0.7639, 0.7371, 0.0934], ["P", 0.1337, 0.3863, 0.0385], ["P", 0.3924, 0.147, 0.0458], ["P", 0.1409, 0.8864, 0.0472], ["P", 0.3814, 0.6341, 0.0465], ["P", 0.6468, 0.3866, 0.042], ["P", 0.8934, 0.142, 0.0398], ["P", 0.645, 0.8812, 0.0557], ["P", 0.8999, 0.6294, 0.044], ["In", 0.9924, 0.292, 0.9869], ["In", 0.2905, 0.0031, 0.005], ["In", 0.0389, 0.7542, 0.996], ["In", 0.2716, 0.5118, 0.9917], ["In", 0.4989, 0.2855, 0.9948], ["In", 0.791, 0.9771, 0.0089], ["In", 0.5131, 0.774, 0.0097], ["In", 0.7874, 0.5117, 0.9908], ["O", 0.9262, 0.2669, 0.621], ["O", 0.6802, 0.3446, 0.8558], ["O", 0.4247, 0.0285, 0.6447], ["Hf", 0.3342, 0.7486, 0.5845], ["O", 0.1819, 0.1354, 0.5975], ["Hf", 0.5758, 0.0697, 0.6245], ["O", 0.3109, 0.2157, 0.6616], ["O", 0.5988, 0.8025, 0.5127], ["O", 0.6275, 0.6625, 0.9731], ["Al", 0.7404, 0.0909, 0.8317], ["Hf", 0.8158, 0.935, 0.6388], ["O", 0.785, 0.2721, 0.7139], ["N", 0.6667, 0.1786, 0.79], ["Al", 0.5904, 0.9199, 0.711], ["O", 0.8264, 0.4324, 0.666], ["Al", 0.1568, 0.4807, 0.7186], ["O", 0.3968, 0.3852, 0.7511], ["N", 0.3878, 0.3538, 0.4952], ["O", 0.1696, 0.5525, 0.7655], ["O", 0.6194, 0.5343, 0.4927], ["O", 0.9505, 0.7168, 0.5422], ["O", 0.8361, 0.5019, 0.8619], ["O", 0.013, 0.4679, 0.7033], ["O", 0.743, 0.4291, 0.7861], ["O", 0.2492, 0.5454, 0.6816], ["O", 0.2517, 0.8003, 0.7907], ["O", 0.2557, 0.5792, 0.5943], ["O", 0.2644, 0.7901, 0.8783], ["Hf", 0.9838, 0.4252, 0.6404], ["Hf", 0.9, 0.8184, 0.837], ["Hf", 0.1726, 0.3275, 0.8892], ["O", 0.8292, 0.6075, 0.733], ["O", 0.2489, 0.5777, 0.8394], ["Hf", 0.0949, 0.6415, 0.5641], ["N", 0.6797, 0.8239, 0.7437], ["Hf", 0.8495, 0.3496, 0.8306], ["Al", 0.5235, 0.3581, 0.6071], ["N", 0.858, 0.9081, 0.493], ["O", 0.0455, 0.5807, 0.8823], ["O", 0.0266, 0.7591, 0.6199], ["O", 0.2449, 0.0206, 0.8337], ["N", 0.5132, 0.4691, 0.5645], ["Hf", 0.8535, 0.4478, 0.7311], ["O", 0.2564, 0.7895, 0.6444], ["O", 0.1135, 0.1222, 0.7741], ["Hf", 0.3494, 0.0162, 0.6981], ["O", 0.6556, 0.0911, 0.8793], ["O", 0.3991, 0.9697, 0.8904], ["N", 0.2106, 0.9775, 0.9465], ["N", 0.6349, 0.2746, 0.5117], ["O", 0.4301, 0.6654, 0.6616], ["O", 0.1623, 0.7362, 0.7138], ["Hf", 0.6918, 0.4219, 0.5381], ["O", 0.2985, 0.2249, 0.9027], ["Hf", 0.5828, 0.7371, 0.6451], ["Al", 0.3122, 0.2154, 0.6033], ["O", 0.0219, 0.6986, 0.8035], ["Hf", 0.3543, 0.472, 0.5432], ["Al", 0.1195, 0.7722, 0.7665], ["O", 0.0821, 0.9802, 0.5161], ["O", 0.8635, 0.1786, 0.8452], ["O", 0.7565, 0.1001, 0.6404], ["N", 0.7759, 0.9368, 0.8141], ["Hf", 0.557, 0.993, 0.9247], ["O", 0.1852, 0.9772, 0.6967], ["O", 0.3925, 0.9061, 0.5604], ["O", 0.9923, 0.982, 0.6592], ["O", 0.6953, 0.9434, 0.956], ["Al", 0.0999, 0.0514, 0.8221], ["O", 0.0223, 0.8826, 0.7458], ["Hf", 0.4813, 0.2037, 0.523], ["Al", 0.5152, 0.718, 0.8834], ["O", 0.8511, 0.8276, 0.6903], ["Hf", 0.6297, 0.8398, 0.8037], ["Hf", 0.6831, 0.5532, 0.8338], ["O", 0.1524, 0.3806, 0.6467], ["O", 0.218, 0.4635, 0.9219], ["O", 0.5649, 0.1656, 0.9482], ["Hf", 0.0784, 0.5344, 0.815], ["Hf", 0.3505, 0.8824, 0.8304], ["O", 0.0878, 0.1331, 0.8687], ["Hf", 0.6826, 0.2509, 0.9104], ["O", 0.2929, 0.3627, 0.5884], ["N", 0.8671, 0.0607, 0.7338], ["O", 0.9278, 0.0237, 0.5857], ["Al", 0.5188, 0.108, 0.7772], ["N", 0.4348, 0.4189, 0.6554], ["Hf", 0.8457, 0.9036, 0.7485], ["Hf", 0.0418, 0.0572, 0.7235], ["O", 0.6142, 0.6332, 0.6999], ["N", 0.1884, 0.6994, 0.9589], ["N", 0.474, 0.7486, 0.8291], ["Hf", 0.4596, 0.2781, 0.6957], ["Hf", 0.2529, 0.9689, 0.5262], ["O", 0.5876, 0.2297, 0.6591], ["Al", 0.737, 0.147, 0.7396], ["Al", 0.2982, 0.6903, 0.6897], ["Al", 0.2833, 0.4649, 0.6335], ["O", 0.9928, 0.3492, 0.87], ["O", 0.2059, 0.3456, 0.8266], ["O", 0.8401, 0.403, 0.5011], ["O", 0.8392, 0.2175, 0.9255], ["Al", 0.9626, 0.2055, 0.8923], ["O", 0.7401, 0.7091, 0.8228], ["O", 0.4151, 0.6616, 0.9198], ["N", 0.5253, 0.5144, 0.806], ["N", 0.6353, 0.9014, 0.656], ["O", 0.071, 0.239, 0.9332], ["O", 0.3232, 0.8997, 0.4769], ["O", 0.5156, 0.04, 0.5032], ["Al", 0.537, 0.9242, 0.5389], ["O", 0.0671, 0.1813, 0.6805], ["O", 0.724, 0.595, 0.5613], ["N", 0.3848, 0.6431, 0.5266], ["O", 0.8322, 0.6223, 0.9364], ["O", 0.6111, 0.0634, 0.7259], ["O", 0.8176, 0.8376, 0.5886], ["O", 0.8682, 0.8188, 0.8945], ["N", 0.4263, 0.4375, 0.9733], ["Hf", 0.57, 0.3524, 0.7877], ["N", 0.9757, 0.5428, 0.5979], ["Al", 0.1835, 0.2696, 0.6811], ["Hf", 0.0992, 0.8345, 0.6663], ["O", 0.7472, 0.6821, 0.6454], ["Hf", 0.5414, 0.5335, 0.944], ["N", 0.1971, 0.7876, 0.5475], ["O", 0.6806, 0.3539, 0.6007], ["O", 0.6063, 0.8295, 0.8992], ["Hf", 0.2976, 0.2712, 0.7794], ["O", 0.9233, 0.435, 0.9556], ["O", 0.3805, 0.6403, 0.7387], ["Hf", 0.7599, 0.2746, 0.6497], ["N", 0.4664, 0.2101, 0.5869], ["O", 0.8748, 0.8322, 0.9819], ["O", 0.6559, 0.4054, 0.9418], ["O", 0.4508, 0.2353, 0.8087], ["O", 0.116, 0.5563, 0.511], ["O", 0.0166, 0.9319, 0.8292], ["N", 0.4406, 0.9024, 0.9714], ["Hf", 0.9469, 0.89, 0.5445], ["Hf", 0.0255, 0.1226, 0.619], ["O", 0.444, 0.8907, 0.7162], ["O", 0.9598, 0.4284, 0.7871], ["O", 0.1955, 0.3347, 0.7295], ["Al", 0.9191, 0.5221, 0.9088], ["Hf", 0.3035, 0.836, 0.9378], ["Hf", 0.2469, 0.0714, 0.896], ["Hf", 0.4836, 0.5319, 0.7055], ["Hf", 0.2059, 0.6231, 0.8998], ["Al", 0.7532, 0.7045, 0.7041], ["O", 0.5023, 0.9701, 0.8025], ["O", 0.2991, 0.133, 0.514], ["O", 0.583, 0.3847, 0.724], ["O", 0.6042, 0.595, 0.8865], ["Hf", 0.384, 0.6167, 0.8006], ["O", 0.6202, 0.995, 0.5744], ["Hf", 0.7591, 0.7791, 0.9382], ["N", 0.3924, 0.1474, 0.7384], ["Hf", 0.8488, 0.6639, 0.5935], ["Hf", 0.5581, 0.6437, 0.5361], ["O", 0.5182, 0.7385, 0.5888]]}, "structure_after_r2scan": {"lattice_angstrom": [[11.81, 0.0, 0.0], [0.0, 11.81, 0.0], [0.0, 0.0, 32.004]], "sites_fractional": [["In", 0.9882, 0.9624, 0.4549], ["In", 0.2586, 0.2464, 0.4646], ["In", 0.969, 0.4805, 0.4697], ["In", 0.278, 0.71, 0.4834], ["In", 0.4599, 0.9743, 0.4466], ["In", 0.7501, 0.2532, 0.4637], ["In", 0.492, 0.4496, 0.4551], ["In", 0.7347, 0.7894, 0.4674], ["P", 0.1111, 0.365, 0.4224], ["P", 0.3569, 0.1262, 0.4087], ["P", 0.1305, 0.8446, 0.417], ["P", 0.3712, 0.6078, 0.4194], ["P", 0.6319, 0.3572, 0.4078], ["P", 0.8757, 0.1227, 0.4194], ["P", 0.6135, 0.8698, 0.4098], ["P", 0.859, 0.628, 0.4242], ["In", 0.9969, 0.2462, 0.3701], ["In", 0.2323, 0.9838, 0.3687], ["In", 0.991, 0.7405, 0.3717], ["In", 0.2394, 0.4924, 0.372], ["In", 0.4947, 0.2427, 0.3659], ["In", 0.7489, 0.0017, 0.3694], ["In", 0.4874, 0.7349, 0.3686], ["In", 0.7512, 0.5039, 0.3706], ["P", 0.125, 0.125, 0.3229], ["P", 0.375, 0.375, 0.3229], ["P", 0.125, 0.625, 0.3229], ["P", 0.375, 0.875, 0.3229], ["P", 0.625, 0.125, 0.3229], ["P", 0.875, 0.375, 0.3229], ["P", 0.625, 0.625, 0.3229], ["P", 0.875, 0.875, 0.3229], ["In", 0.0, 0.0, 0.2768], ["In", 0.25, 0.25, 0.2768], ["In", 0.0, 0.5, 0.2768], ["In", 0.25, 0.75, 0.2768], ["In", 0.5, 0.0, 0.2768], ["In", 0.75, 0.25, 0.2768], ["In", 0.5, 0.5, 0.2768], ["In", 0.75, 0.75, 0.2768], ["P", 0.125, 0.375, 0.2306], ["P", 0.375, 0.125, 0.2306], ["P", 0.125, 0.875, 0.2306], ["P", 0.375, 0.625, 0.2306], ["P", 0.625, 0.375, 0.2306], ["P", 0.875, 0.125, 0.2306], ["P", 0.625, 0.875, 0.2306], ["P", 0.875, 0.625, 0.2306], ["In", 0.0, 0.25, 0.1845], ["In", 0.25, 0.0, 0.1845], ["In", 0.0, 0.75, 0.1845], ["In", 0.25, 0.5, 0.1845], ["In", 0.5, 0.25, 0.1845], ["In", 0.75, 0.0, 0.1845], ["In", 0.5, 0.75, 0.1845], ["In", 0.75, 0.5, 0.1845], ["P", 0.125, 0.125, 0.1384], ["P", 0.375, 0.375, 0.1384], ["P", 0.125, 0.625, 0.1384], ["P", 0.375, 0.875, 0.1384], ["P", 0.625, 0.125, 0.1384], ["P", 0.875, 0.375, 0.1384], ["P", 0.625, 0.625, 0.1384], ["P", 0.875, 0.875, 0.1384], ["In", 0.0005, 0.0045, 0.0915], ["In", 0.2446, 0.2559, 0.09], ["In", 0.0054, 0.4949, 0.0914], ["In", 0.2491, 0.7505, 0.094], ["In", 0.4969, 0.0069, 0.0936], ["In", 0.7499, 0.252, 0.0897], ["In", 0.5048, 0.4985, 0.0903], ["In", 0.7603, 0.7402, 0.094], ["P", 0.1259, 0.382, 0.0384], ["P", 0.3846, 0.1433, 0.0446], ["P", 0.1343, 0.8831, 0.0483], ["P", 0.3759, 0.6314, 0.0482], ["P", 0.6373, 0.3832, 0.0401], ["P", 0.8861, 0.1386, 0.0394], ["P", 0.6379, 0.8809, 0.0559], ["P", 0.8951, 0.6299, 0.0456], ["In", 0.9832, 0.2854, 0.9872], ["In", 0.2819, 0.9952, 0.0048], ["In", 0.0288, 0.7526, 0.998], ["In", 0.256, 0.5168, 0.9941], ["In", 0.4834, 0.2828, 0.9928], ["In", 0.7791, 0.9766, 0.0081], ["In", 0.505, 0.7709, 0.0113], ["In", 0.7791, 0.5122, 0.9951], ["O", 0.9259, 0.2565, 0.6203], ["O", 0.6516, 0.3328, 0.8517], ["O", 0.4254, 0.0243, 0.6489], ["Hf", 0.3296, 0.7302, 0.5867], ["O", 0.1766, 0.1226, 0.5995], ["Hf", 0.5858, 0.0437, 0.6322], ["O", 0.3055, 0.2044, 0.663], ["O", 0.5932, 0.7896, 0.5136], ["O", 0.6186, 0.6578, 0.9754], ["Al", 0.7145, 0.0744, 0.8311], ["Hf", 0.8275, 0.9035, 0.6392], ["O", 0.7769, 0.2552, 0.7142], ["N", 0.6382, 0.1511, 0.7868], ["Al", 0.5872, 0.9045, 0.7108], ["O", 0.8208, 0.417, 0.6665], ["Al", 0.1498, 0.4654, 0.7195], ["O", 0.3857, 0.3664, 0.752], ["N", 0.3869, 0.3415, 0.4955], ["O", 0.1702, 0.5294, 0.768], ["O", 0.6194, 0.5211, 0.4938], ["O", 0.956, 0.7023, 0.5449], ["O", 0.8123, 0.4799, 0.8651], ["O", 0.0052, 0.4579, 0.7053], ["O", 0.7271, 0.414, 0.7857], ["O", 0.2456, 0.5275, 0.683], ["O", 0.2384, 0.7737, 0.7927], ["O", 0.2541, 0.5617, 0.5948], ["O", 0.2396, 0.77, 0.8817], ["Hf", 0.9797, 0.415, 0.6423], ["Hf", 0.8654, 0.7922, 0.8392], ["Hf", 0.1516, 0.3113, 0.8897], ["O", 0.8179, 0.5935, 0.7346], ["O", 0.2297, 0.5621, 0.8428], ["Hf", 0.0971, 0.6131, 0.5598], ["N", 0.671, 0.8133, 0.7468], ["Hf", 0.8331, 0.3366, 0.8302], ["Al", 0.5278, 0.3364, 0.6088], ["N", 0.8564, 0.8943, 0.4916], ["O", 0.0174, 0.5688, 0.8821], ["O", 0.9726, 0.7754, 0.631], ["O", 0.2066, 0.9843, 0.8364], ["N", 0.5169, 0.4529, 0.5669], ["Hf", 0.8416, 0.4345, 0.7314], ["O", 0.2351, 0.769, 0.6448], ["O", 0.1023, 0.1061, 0.7768], ["Hf", 0.3455, 0.0014, 0.7004], ["O", 0.6261, 0.0796, 0.8773], ["O", 0.3733, 0.9492, 0.8918], ["N", 0.1899, 0.9536, 0.9494], ["N", 0.6312, 0.2614, 0.5118], ["O", 0.4197, 0.6551, 0.6614], ["O", 0.1531, 0.7137, 0.7157], ["Hf", 0.6921, 0.4069, 0.5393], ["O", 0.2676, 0.1969, 0.9019], ["Hf", 0.5796, 0.7152, 0.6451], ["Al", 0.3076, 0.2027, 0.6043], ["O", 0.0084, 0.678, 0.8014], ["Hf", 0.3589, 0.4535, 0.5457], ["Al", 0.1061, 0.756, 0.7669], ["O", 0.081, 0.9605, 0.5163], ["O", 0.8357, 0.1654, 0.8429], ["O", 0.766, 0.079, 0.6414], ["N", 0.7489, 0.9185, 0.8192], ["Hf", 0.5357, 0.9817, 0.9257], ["O", 0.1803, 0.9666, 0.6972], ["O", 0.3849, 0.8891, 0.5618], ["O", 0.9854, 0.9771, 0.6631], ["O", 0.6792, 0.9396, 0.9559], ["Al", 0.0669, 0.0242, 0.8214], ["O", 0.0222, 0.8671, 0.7396], ["Hf", 0.4781, 0.1893, 0.5238], ["Al", 0.5007, 0.7053, 0.8856], ["O", 0.8396, 0.8201, 0.6973], ["Hf", 0.6062, 0.8254, 0.8045], ["Hf", 0.6589, 0.533, 0.8355], ["O", 0.1461, 0.3685, 0.6486], ["O", 0.1937, 0.4478, 0.9207], ["O", 0.541, 0.1532, 0.9472], ["Hf", 0.0666, 0.5175, 0.8147], ["Hf", 0.3305, 0.8631, 0.8339], ["O", 0.0455, 0.0907, 0.8706], ["Hf", 0.6542, 0.2381, 0.9078], ["O", 0.2845, 0.3491, 0.5898], ["N", 0.8597, 0.048, 0.7406], ["O", 0.933, 0.0019, 0.587], ["Al", 0.4869, 0.0978, 0.7863], ["N", 0.4313, 0.4032, 0.6565], ["Hf", 0.8448, 0.8927, 0.7561], ["Hf", 0.0321, 0.0483, 0.7242], ["O", 0.6068, 0.6166, 0.7004], ["N", 0.1745, 0.6799, 0.9622], ["N", 0.4538, 0.7304, 0.8316], ["Hf", 0.4576, 0.2588, 0.6953], ["Hf", 0.2508, 0.955, 0.5262], ["O", 0.5853, 0.2226, 0.6552], ["Al", 0.7217, 0.1288, 0.7376], ["Al", 0.2877, 0.6738, 0.69], ["Al", 0.2787, 0.4482, 0.6346], ["O", 0.9777, 0.3252, 0.8676], ["O", 0.1879, 0.3305, 0.8273], ["O", 0.8376, 0.3885, 0.5003], ["O", 0.8109, 0.2072, 0.9225], ["Al", 0.9365, 0.1867, 0.8917], ["O", 0.7198, 0.6915, 0.8251], ["O", 0.4064, 0.6611, 0.9257], ["N", 0.5065, 0.5013, 0.8049], ["N", 0.6305, 0.8754, 0.6561], ["O", 0.0466, 0.2207, 0.9322], ["O", 0.3234, 0.8877, 0.4769], ["O", 0.512, 0.0241, 0.5056], ["Al", 0.5312, 0.9093, 0.5419], ["O", 0.0585, 0.1716, 0.682], ["O", 0.7242, 0.5804, 0.5638], ["N", 0.3862, 0.6225, 0.5276], ["O", 0.8125, 0.6136, 0.9378], ["O", 0.6146, 0.0519, 0.7098], ["O", 0.8041, 0.8236, 0.5841], ["O", 0.856, 0.8089, 0.8968], ["N", 0.4043, 0.4342, 0.9734], ["Hf", 0.5509, 0.3371, 0.7888], ["N", 0.9824, 0.5394, 0.6023], ["Al", 0.1773, 0.2555, 0.6816], ["Hf", 0.0868, 0.8254, 0.6725], ["O", 0.749, 0.6737, 0.6481], ["Hf", 0.5268, 0.5263, 0.9473], ["N", 0.1967, 0.7623, 0.5465], ["O", 0.6858, 0.336, 0.5997], ["O", 0.5922, 0.8169, 0.9007], ["Hf", 0.2801, 0.2573, 0.7802], ["O", 0.9057, 0.4255, 0.9569], ["O", 0.3717, 0.6277, 0.739], ["Hf", 0.7618, 0.2552, 0.6494], ["N", 0.4577, 0.2021, 0.5857], ["O", 0.8612, 0.829, 0.9828], ["O", 0.6213, 0.3863, 0.9392], ["O", 0.428, 0.2228, 0.8137], ["O", 0.1048, 0.5231, 0.5099], ["O", 0.9736, 0.9078, 0.8148], ["N", 0.4265, 0.8953, 0.9726], ["Hf", 0.9411, 0.8738, 0.544], ["Hf", 0.0198, 0.1099, 0.6202], ["O", 0.4409, 0.8784, 0.7191], ["O", 0.9452, 0.4145, 0.788], ["O", 0.1837, 0.3186, 0.7304], ["Al", 0.8945, 0.5114, 0.9106], ["Hf", 0.291, 0.8145, 0.9402], ["Hf", 0.2092, 0.0449, 0.8976], ["Hf", 0.4745, 0.5153, 0.707], ["Hf", 0.1748, 0.6077, 0.9011], ["Al", 0.7442, 0.6971, 0.7074], ["O", 0.4756, 0.9547, 0.8062], ["O", 0.294, 0.1176, 0.5129], ["O", 0.5723, 0.3679, 0.7248], ["O", 0.5808, 0.5773, 0.8877], ["Hf", 0.3596, 0.6022, 0.8004], ["O", 0.6098, 0.9807, 0.5783], ["Hf", 0.743, 0.7736, 0.941], ["N", 0.3837, 0.1318, 0.7413], ["Hf", 0.8499, 0.6552, 0.5961], ["Hf", 0.5602, 0.6295, 0.5377], ["O", 0.5114, 0.7228, 0.5894]]}, "definitions": "The barrier for holes is the channel's valence edge less the insulator's, and that for electrons is the insulator's conduction edge less the channel's. By our own rule, the glass's valence edge passes over one filled level for every 20 anions, which in oxides usually puts it 0.2 to 0.7 eV under the highest, and with nitrogen can put it further. Its conduction edge passes over up to as many empty levels that are spread over fewer than ten atoms.", "run_times": ["r²SCAN and HSE06 on the channel's crystal in our DFT code (8 atoms): 28 s on 16 vCPUs (AMD EPYC).", "melt, quench and vibrations of the glass with PET-MAD, 6 runs (107 atoms): 1,385 to 3,462 s each on 4 vCPUs (AMD EPYC, Intel Xeon).", "r²SCAN relaxation of the glass in our DFT code, 6 runs (107 atoms): 176 to 462 s each on 16 vCPUs (AMD EPYC, Intel Xeon).", "levels of the glass in our DFT code, once with HSE06 and twice with dielectric-dependent PBE0, 6 runs (107 atoms): 370 to 725 s each on 16 vCPUs (AMD EPYC, Intel Xeon).", "melt and quench of the insulator on the channel with PET-MAD, 10 runs (249 atoms): 1,075 to 2,695 s each on 16 vCPUs (AMD EPYC, Intel Xeon).", "r²SCAN relaxation of the stack in our DFT code, 10 runs (249 atoms): 349 to 928 s each on 16 vCPUs (AMD EPYC, Intel Xeon)."]}